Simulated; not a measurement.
{"formula": "Ce2NpTaN6", "space_group": "P2_1/c", "property": "magnetic ground state among collinear orders", "method": {"name": "r²SCAN", "program": "dft", "known_error": "On compounds of Ce, Yb and the actinides in our tests, it told rightly whether a magnet has a net moment or is an antiferromagnet in 29 of 41, and gave moments to 30 of 43 that have no magnetic order."}, "notes": ["The moments are spins alone, and a site's is that within a sphere whose radius is about 0.4 of its atom's shortest bond.", "A label such as N1 counts that element's sites, in the structure's order.", "The values with spin–orbit coupling rest on a further run, with no atom moved and the spins started along c. All the others leave it out. A small change in an actinide's spin doesn't show that the coupling matters little.", "The polarisation is averaged over about 0.1 eV.", "r²SCAN leaves the 4f electron of trivalent Ce at the Fermi level, which can make an insulator a metal. A partly filled 4f shell has several states in r²SCAN, and a calculation can end in one that is up to 0.1 eV per atom above the lowest.", "A partly filled 5f shell has several states in r²SCAN, and a calculation can end in one that is up to 0.1 eV per atom above the lowest, with another gap and another ranking of the magnetic orders. In our tests, r²SCAN's volumes for metals with moments on uranium, plutonium or americium ran from 6% too small to 15% too large.", "The moments on neptunium are the spins alone, without the orbital moment, which opposes the spin and is usually as large or larger. The real moments on neptunium, and their order, may be quite different, and in many such metals they vanish.", "r²SCAN can give a metal moments that are too large, or that the real one lacks, and can choose the wrong order.", "The moment on Ce is the spin alone, without the orbital moment, which opposes the spin and is usually larger."], "caution": "Some of these results are doubtful; see the notes after them.", "structure": {"cell": {"a": 5.724, "b": 5.791, "c": 9.953, "beta": 125.04}, "sites": [["Ce", "4e", 0.2581, 0.0429, 0.7495], ["Np", "2a", 0, 0, 0], ["Ta", "2d", 0.5, 0, 0.5], ["N", "4e", 0.1509, 0.0296, 0.255], ["N", "4e", 0.2645, 0.6996, 0.0553], ["N", "4e", 0.3526, 0.2032, 0.0535]], "relaxed_in": "r²SCAN", "starting_structure": "a calculated one from the Alexandria database"}, "values": {"magnetic_order": "ferromagnetic", "kind_of_order_is_decided_in_this_method": true, "net_moment_μB_per_formula_unit": 2.0, "magnetisation_T": 0.17, "site_moments_μB": {"Ce": 0.45, "Np": 1.12, "N1": -0.07, "N2": -0.07, "N3": -0.07}, "spin_polarisation_at_fermi_level_percent": 100, "whole_band_gap_of_the_insulating_spin_eV": 1.41, "with_spin_orbit": {"sizes_of_spin_moments_μB": {"Ce": 0.43, "Np": 1.03}, "net_spin_moment_μB_per_formula_unit": 1.91}, "without_it_on_the_same_k_points": {"sizes_of_spin_moments_μB": {"Ce": 0.45, "Np": 1.12}, "net_spin_moment_μB_per_formula_unit": 2.0}, "list_of_orders": [{"order": "parallel spins", "energy_meV_per_magnetic_atom": 0}, {"order": "spins opposed in all of the Np–Np pairs at 5.72 Å, half at 5.76 Å, half of the Ce–Ce pairs at 4.00 Å and none of the Ce–Np pairs at 3.34 Å", "energy_meV_per_magnetic_atom": 14.9}, {"order": "Ce opposed to Np (spins opposed in none of the Np–Np pairs at 5.72 Å, none at 5.76 Å, none of the Ce–Ce pairs at 4.00 Å and all of the Ce–Np pairs at 3.34 Å)", "energy_meV_per_magnetic_atom": 19.5}]}, "ground_state": {"method": "r²SCAN", "program": "dft", "energy_above_hull_meV_per_atom": 32}, "notes_on_the_results": {"notes": ["By their coarse meshes of k-points, the list's energies can be several meV off.", "This is the lowest state found from 12 collinear starts. The list's distances and energies, per Np, are from rougher runs with fewer k-points, on the structure relaxed from parallel spins. With the full k-points, and relaxed only where that promised a gain, the best other state lies 14.9 meV per Np higher. The list leaves out further states, from +26 up.", "It is a half-metal, with its gap in the minority spin. DFT can miss strong correlation in the 5f bands of neptunium, so the real states at the Fermi level may be quite different."]}}